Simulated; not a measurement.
{"formula": "CuCl", "space_group": "F-43m", "property": "piezoelectric response", "method": {"name": "r²SCAN, from the Berry phases and stresses of strained cells, the Born charges and the vibrations at Γ, at 0 K", "program": "dft", "known_error": "In our tests of r²SCAN on three crystals like wurtzite, d₃₃ was 2 to 20% from the measured one, and a soft crystal's coefficients, or those whose electrons' and atoms' parts largely cancel, can be much further off."}, "notes": ["The coefficients are the independent ones of one domain, in Voigt's notation, with x along a and y in the plane of a and b. e is for a held strain, and d for a free crystal. Both change sign in the inverted crystal.", "The remaining notes are on the crystal's structure and ground state.", "Another structure of this formula, one from Alexandria in space group I4/m, lies 24 meV per atom below the crystal.", "A real form can lie above another if it is made at high pressure or temperature. DFT can also misrank two forms, as r²SCAN puts rutile above anatase, and hcp Co above bcc.", "r²SCAN binds monovalent Cu in halides too weakly against divalent Cu and the metal, by 0.3 to 0.5 eV for each Cu atom in our tests against measurement. So it makes the real CuCl, CuBr and CuI unstable, and halides with less Cu too stable.", "r²SCAN puts Cu's and Ag's filled d levels too high, so such a compound's gap is typically 1 to 2 eV too narrow, and can close."], "structure": {"cell": {"a": 5.357}, "sites": [["Cu", "4a", 0, 0, 0], ["Cl", "4c", 0.25, 0.25, 0.25]], "relaxed_in": "r²SCAN", "starting_structure": "a measured one from the Crystallography Open Database"}, "values": {"largest_longitudinal_e_C_per_m2": 0.54, "largest_longitudinal_d_pC_per_N": 20.5, "largest_shear_d_pC_per_N": 35.5, "size_of_hydrostatic_d_pC_per_N": 0.0, "largest_longitudinal_g_mV_m_per_N": 262, "largest_thickness_coupling_k2_percent": 6.0, "largest_shear_thickness_coupling_k2_percent": 21.2, "largest_clamped_film_e31f_C_per_m2": 0.62, "largest_harvesting_figure_GPa": 5.9, "e_C_per_m2": {"e14": 0.47}, "d_pC_per_N": {"d14": 35.5}, "elastic_constants_GPa": {"C11": 64.2, "C12": 53.6, "C44": 13.1}}, "measured": ["Measured: C11 45.4 GPa (single crystal, 300 K).", "Measured: C11 47 GPa (sphalerite, 300 K).", "Measured: C12 36.3 GPa (cubic, single crystal, 298 K).", "Measured: C12 36.3 GPa (single crystal, 300 K).", "Measured: C44 15.7 GPa (cubic ZnS structure).", "Measured: C44 14.5 GPa (cubic).", "Measured: C44 15.35 GPa (sphalerite).", "Measured: piezoelectric coefficient d14 27.2 pC/N (zincblende)."], "ground_state": {"method": "r²SCAN", "program": "dft", "energy_above_hull_meV_per_atom": 53, "magnetic_order": "none"}, "notes_on_the_results": {"notes": ["The longitudinal e is largest in size along [111], at +0.54 C/m². Of that, −0.40 comes from the electrons with the atoms held, and +0.94 from the atoms' shifts, which follow the vibration at 156 cm⁻¹ (64% Cl and 36% Cu, by kinetic energy).", "A plate's most nearly longitudinal thickness vibration has a coupling k² of up to 6.0%, with the plate's normal along [111]. Along it, the static permittivity with the cell held is 7.0, and the stiffness against stretching is 75 GPa. A shear thickness vibration's k² is up to 21.2%, with the normal along [110]. Its motion is along (x, y, z) = (0.00, 0.00, 1.00), with an e of 0.47 C/m² in size and a stiffness at zero field of 13.1 GPa. The static permittivity along that normal is 7.0.", "In a film that its substrate holds in the plane, the transverse coefficient e₃₁,f, which is the charge on its faces for a stretch in the plane, is up to 0.62 C/m² in size, with the film's normal along [111]. With that normal, e₃₁,f is −0.62 C/m² for any stretch in the plane. Of the −0.62, +0.46 comes from the electrons with the atoms held, and −1.08 from the atoms' shifts, which follow the vibration at 156 cm⁻¹ (64% Cl and 36% Cu, by kinetic energy). The harvesting figure e₃₁,f²/ε is up to 5.9 GPa, with the normal along [111], where the film's relative permittivity is 7.4.", "In size, the largest longitudinal d is 20.5 pC/N, along [111]. The largest voltage coefficient g of a plate with electrodes on its faces, which is d over the free crystal's permittivity, both along its normal, is 262 mV m/N, along [111]. The largest shear coefficient of any cut is 35.5 pC/N in size, with the field along [001], and the shear in the plane normal to the field. The crystal isn't polar, so an equal pressure on all sides gives no polarisation."]}, "run_times": {"this_property": ["r²SCAN DFPT Γ-point phonons, permittivity and Born charges with their ground state (2 atoms, 8×8×8 k-mesh, further k-points of its own for the field's response): 7 s on 4 vCPUs (Intel Xeon).", "r²SCAN single point with Berry-phase polarisation, 3 runs (2 atoms, 12×12×12 k-mesh): 11 to 23 s each on 4 vCPUs (Intel Xeon), summing to 56 s.", "Together these used 4.2 vCPU-minutes."]}}